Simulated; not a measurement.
{"formula": "Ba6Sn2NF", "space_group": "Fm-3m", "property": "electric field gradients and quadrupole couplings", "method": {"name": "r²SCAN+rVV10", "program": "dft", "known_error": "In our tests on 74 crystals, 83 quadrupole couplings of various elements lay typically 10% from the measured ones, and within 25% four times in five, though small ones can be far off."}, "notes": ["The gradients are for atoms at rest. Vzz is the tensor's principal value of largest size. A coupling is the size of eQVzz/h, for the isotope's tabulated quadrupole moment Q (Stone, IAEA, INDC(NDS)-0833, 2021).", "Spin–orbit coupling is left out, which can move the gradients at and beside Sn. In our tests it moved some heavy elements' by next to nothing, and Bi's in Bi₂Se₃ by over half."], "caution": "The crystal's structure or ground state is in some doubt; see the notes after the results.", "values": {"sites": {"Ba": {"Vzz_1e21_V_per_m2": -7.03, "asymmetry": 0.0, "Vzz_axis": "along ⟨100⟩ (along its bonds to F and N)", "isotope": "137Ba", "quadrupole_coupling_size_MHz": 40.1, "highest_NQR_line_MHz": 20.1}, "Sn": {"Vzz_1e21_V_per_m2": 0.0}, "N": {"Vzz_1e21_V_per_m2": 0.0}, "F": {"Vzz_1e21_V_per_m2": 0.0}}}, "structure": {"cell": {"a": 10.99}, "sites": [["Ba", "24e", 0.2427, 0, 0], ["Sn", "8c", 0.25, 0.25, 0.25], ["N", "4a", 0, 0, 0], ["F", "4b", 0.5, 0.5, 0.5]], "relaxed_in": "r²SCAN+rVV10", "starting_structure": "a calculated one from the Alexandria database"}, "ground_state": {"method": "r²SCAN+rVV10", "program": "dft", "energy_above_hull_meV_per_atom": 0, "magnetic_order": "none"}, "notes_on_the_results": {"notes": ["Among the atoms of Ba, Vzz lies along 3 different directions.", "The remaining notes are on the crystal's structure and ground state.", "The ground state's bands, in r²SCAN+rVV10, touch or overlap only slightly, and that functional can close a real gap."]}, "run_times": {"this_property": ["r²SCAN+rVV10 single point with electric field gradients (10 atoms, 11×11×11 k-mesh): 10 s on 16 vCPUs (AMD EPYC).", "r²SCAN+rVV10 single point with electric field gradients (10 atoms, 8×8×8 k-mesh): 18 s on 4 vCPUs (AMD EPYC).", "Together these used 3.9 vCPU-minutes."]}}